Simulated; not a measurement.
{"formula": "ScZr2Ni2", "space_group": "C2/m", "property": "electric field gradients and quadrupole couplings", "method": {"name": "r²SCAN", "program": "our DFT code", "known_error": "In our tests on 74 crystals, 83 quadrupole couplings of various elements lay typically 10% from the measured ones, and within 25% four times in five, though small ones can be far off."}, "notes": ["The gradients are for atoms at rest. Vzz is the tensor's principal value of largest size. A coupling is the size of eQVzz/h, for the isotope's tabulated quadrupole moment Q (Stone, IAEA, INDC(NDS)-0833, 2021). A site's number counts its element's sites in the structure's order."], "caution": "Some of these results are doubtful; see the notes after them.", "structure": {"cell": {"a": 12.834, "b": 3.275, "c": 9.042, "beta": 108.37}, "sites": [["Sc", "4i", 0.0951, 0, 0.1633], ["Zr", "4i", 0.3498, 0, 0.12], ["Zr", "4i", 0.3674, 0, 0.5041], ["Ni", "4i", 0.0319, 0, 0.6504], ["Ni", "4i", 0.2436, 0, 0.7229]], "relaxed_in": "r²SCAN", "starting_structure": "a calculated one, made by putting other elements into a structure from the Materials Project or the Crystallography Open Database and relaxing it with the learned potential PET-OMat"}, "values": {"sites": {"Sc": {"Vzz_1e21_V_per_m2": -2.51, "asymmetry": 0.39, "Vzz_axis": "at 60° to its shortest bond (to Ni)", "isotope": "45Sc", "quadrupole_coupling_size_MHz": 13.4, "highest_NQR_line_MHz": 2.82}, "Zr1": {"Vzz_1e21_V_per_m2": -2.71, "asymmetry": 0.77, "isotope": "91Zr", "quadrupole_coupling_size_MHz": 11.5, "highest_NQR_line_MHz": 3.17}, "Zr2": {"Vzz_1e21_V_per_m2": 2.66, "asymmetry": 0.81, "isotope": "91Zr", "quadrupole_coupling_size_MHz": 11.3, "highest_NQR_line_MHz": 3.09}, "Ni1": {"Vzz_1e21_V_per_m2": 3.63, "asymmetry": 0.23, "isotope": "61Ni", "quadrupole_coupling_size_MHz": 14.2, "highest_NQR_line_MHz": 7.18}, "Ni2": {"Vzz_1e21_V_per_m2": 5.99, "asymmetry": 0.52, "isotope": "61Ni", "quadrupole_coupling_size_MHz": 23.5, "highest_NQR_line_MHz": 12.3}}}, "ground_state": {"method": "r²SCAN", "program": "our DFT code", "energy_above_hull_meV_per_atom": 38, "magnetic_order": "none"}, "notes_on_the_results": {"notes": ["The gradient at Ni1 and Ni2 is less sure than the known error says. In our repeats of gradients over 0.3 × 10²¹ V/m² that passed our other checks, our DFT code's and VASP's sizes differed by over a quarter at 17 of 48 sites of Ni and 12 of 44 of Ir, against 4% of all others.", "At Zr1, Zr2, Ni1 and Ni2, a coarser mesh of k-points may change the gradient by up to a quarter, or by 0.04 × 10²¹ V/m² where it is small.", "Where the asymmetry is near 1, Vzz's sign and axis say little."]}, "run_times": {"this_property": ["Our DFT code, r²SCAN single point with electric field gradients, 2 runs (10 atoms): 30 s (1,152 k-points) and 54 s (2,400 k-points) on 16 vCPUs (AMD EPYC)."]}}